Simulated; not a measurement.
{"formula": "BaCa(CO3)2", "space_group": "P2_1/m", "property": "surface energy and band edges", "of": {"face": "(1 0 -1)", "termination": "O, with BaCO at 1.20 Å beneath it as cut"}, "method": {"name": "r²SCAN on a slab, with HSE06 for the band edges that are marked so", "program": "dft", "known_error": "In our tests on ten faces, ionisation energies were on average 0.4 eV off in HSE06 and 0.8 in r²SCAN, and up to 1.1 and 1.7 too low (MgO), and seven faces' affinities 0.3 and 0.4 eV off on average, and up to 0.9 and 1.2; the surface energy is untested."}, "notes": ["The band edges are the crystal's own, and leave out the face's states in the gap.", "The cut isn't flat, but goes round some atoms.", "The cut breaks 21.5 Ba–O (2.74 to 3.15 Å) and 4.3 Ca–O (2.37 Å) bonds per nm², for the two new faces together.", "The slab is bare and stoichiometric. A learned potential (PET-OMat) chose its cut and starting positions, from which r²SCAN relaxed it, with its middle held. A reconstruction may have been missed.", "The remaining notes are on the crystal's structure and ground state.", "The gap in r²SCAN is typically 20 to 30% too narrow, by our tests."], "caution": "Some of these results are doubtful; see the notes after them.", "structure": {"cell": {"a": 6.541, "b": 5.249, "c": 8.094, "beta": 106.21}, "sites": [["Ba", "2e", 0.2102, 0.25, 0.3518], ["Ca", "2e", 0.3038, 0.25, 0.8767], ["C", "2e", 0.7478, 0.25, 0.399], ["C", "2e", 0.7531, 0.25, 0.8854], ["O", "2e", 0.64, 0.25, 0.5085], ["O", "2e", 0.9374, 0.25, 0.8638], ["O", "4f", 0.1923, 0.5382, 0.6538], ["O", "4f", 0.3475, 0.5394, 0.1064]], "relaxed_in": "r²SCAN", "starting_structure": "a measured one from the Crystallography Open Database", "slab": {"atoms": 60, "thickness_A": 17.2, "surface_cell": {"a": 5.25, "b": 8.87, "gamma": 90.0}}}, "values": {"surface_energy_J_per_m2": 0.56, "ionisation_energy_eV": 5.8, "electron_affinity_eV": 0.41, "ionisation_energy_hse06_eV": 6.71, "electron_affinity_hse06_eV": -0.02, "filled_surface_states_above_valence_top_eV": 0.37, "tensile_surface_stress_averaged_over_directions_N_per_m": 0.0, "outer_atoms_move_out_from_slab_middle_A": {"O": -0.86}}, "ground_state": {"method": "r²SCAN", "program": "dft", "energy_above_hull_meV_per_atom": 0, "magnetic_order": "none"}, "notes_on_the_results": {"notes": ["Relaxing moves O atoms by up to 1.4 Å, so the values are of a face that has rearranged, and may no longer end as it was cut."]}, "run_times": {"this_property": ["The learned potential PET-OMat, first guess at the structure, which DFT may not use (20 atoms): 13 s on 4 vCPUs (AMD EPYC).", "The learned potential PET-OMat, screening and relaxations of candidate slabs, 4 runs (at most 128 atoms): from 2.5 min (1 face) to 27 min (13 faces) on 16 vCPUs (AMD EPYC), summing to 37 min.", "r²SCAN relaxation in a fixed cell, 8 runs (cell with vacuum): from 23 s (40 atoms, 8 k-points, 6 steps) to 47 s (60 atoms, 12 k-points, 8 steps) on 16 vCPUs (AMD EPYC), summing to 4.4 min.", "r²SCAN single point, 8 runs (cell with vacuum): from 11 s (40 atoms, 12 k-points) to 31 s (60 atoms, 16 k-points) on 16 vCPUs (AMD EPYC), summing to 2.5 min.", "r²SCAN single point, 7 runs: from 16 s (20 atoms, 60 k-points) to 31 s (40 atoms, 6 k-points, cell with vacuum) on 4 vCPUs (AMD EPYC), summing to 2.8 min.", "r²SCAN single point with band energies, 4 runs (60 atoms, bands at 22 k-points, cell with vacuum): from 47 s to 59 s (both of those: 12 k-points) on 16 vCPUs (AMD EPYC), summing to 3.6 min.", "r²SCAN single point with band energies, 2 runs (20 atoms, 24 k-points, bands at 1 k-point): 10 s each on 4 vCPUs (AMD EPYC).", "HSE06 single point with band energies (20 atoms, 24 k-points, bands at 2 k-points): 29 s on 16 vCPUs (Intel Xeon).", "HSE06 single point, 4 runs (40 atoms, 6 k-points, cell with vacuum): 2.6 to 7.7 min each on 16 vCPUs (AMD EPYC), summing to 21 min.", "Together these used 19 vCPU-hours.", "These runs were for 4 cuts of its faces together."]}}